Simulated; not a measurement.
{"formula": "RhSnF6", "space_group": "P-1", "property": "a calculation that gave no result", "of": {"calculation": "magnetocrystalline anisotropy", "settings": {"functional": "r2SCAN", "self-consistent": false}}, "method": {"name": "magnetocrystalline anisotropy, for the crystal as relaxed in r²SCAN", "program": "dft"}, "notes": ["The remaining notes are on the crystal's structure and ground state.", "The magnetic orders were compared without spin–orbit coupling, which is strong on Rh, and can change which is lowest.", "r²SCAN can choose the wrong magnetic order, or give one to a crystal that really has none."], "caution": "The crystal's structure or ground state is in some doubt; see the notes after the results.", "structure": {"cell": {"a": 5.062, "b": 5.143, "c": 5.526, "alpha": 64.27, "beta": 89.51, "gamma": 61.48}, "sites": [["Rh", "1a", 0, 0, 0], ["Sn", "1f", 0.5, 0, 0.5], ["F", "2i", 0.1121, 0.143, 0.2566], ["F", "2i", 0.2493, 0.1573, 0.7436], ["F", "2i", 0.4301, 0.45, 0.2736]], "relaxed_in": "r²SCAN", "starting_structure": "a calculated one from the Alexandria database"}, "ground_state": {"method": "r²SCAN", "program": "dft", "energy_above_hull_meV_per_atom": 53, "magnetic_order": "ferromagnetic", "kind_of_order_is_decided_in_this_method": false}, "notes_on_the_results": {"notes": ["The anisotropy is not settled, since second variation couldn't be solved, and self-consistent runs alone aren't made for an order of so low a symmetry. The finest k-mesh has 100 points, with a smearing of 0.05 eV.", "The remaining notes are on the crystal's structure and ground state.", "The magnetic order is undecided, since the lowest states are too close to rank with confidence.", "The gap depends on the order: in r²SCAN and on the same k-points, another state, with opposed spins and no net moment, has a gap that is 0.20 eV wider.", "Without a U, the gap in r²SCAN of a compound with moments on an open d shell can be several times too narrow."]}, "run_times": {"this_calculation": ["r²SCAN single point with force-theorem magnetic anisotropy, stopped by an error (8 atoms, 100 k-points, spin-polarised): 18 s on 16 vCPUs (AMD EPYC).", "r²SCAN single point (8 atoms, 100 k-points, spin-polarised): 27 s on 4 vCPUs (AMD EPYC).", "pymatgen, Ewald sums of magnetic dipoles: 1 s on 4 vCPUs (AMD EPYC).", "Together these used 6.7 vCPU-minutes."]}}